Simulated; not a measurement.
{"formula": "CdZnSe2", "space_group": "P-4m2", "property": "point defect", "of": {"defect": "Li on Zn's site"}, "method": {"name": "DD-RSH-CAM supercell at one k-point, with the atoms held where r²SCAN+rVV10 left them after a search in PBEsol, and corrected for its size", "program": "VASP 6.6.1, with our DFT code for the band gap and the permittivities, and pydefect 0.10.1 for the correction", "known_error": "Four deep acceptors' levels were 0.4 to 1.2 eV deeper than measured."}, "notes": ["Charges from +1 to −1 were calculated, in a supercell of 48 atoms whose images lie 11.0 Å apart. There, at one mean-value k-point, away from Γ, VASP relaxed seven defect structures with PBEsol, and then, with r²SCAN+rVV10, the best at each charge that the defect held. A relaxation stops, often at its first step in the second functional, once it is predicted to gain under 4 meV more in the first or 8 meV in the second, and that gain is counted. One that runs out of steps may have up to 50 meV left. The size correction (after Kumagai and Oba) uses a static permittivity of 9.6 to 9.8 by axis.", "The remaining notes are on the crystal's structure and ground state.", "The gap in r²SCAN+rVV10 is typically 20 to 30% too narrow, by our tests."], "caution": "Some of these results are doubtful; see the notes after them.", "values": {"stable_charges": null, "transition_levels": null}, "structure": {"cell": {"a": 4.125, "c": 5.939}, "sites": [["Cd", "1a", 0, 0, 0], ["Zn", "1c", 0.5, 0.5, 0.5], ["Se", "2g", 0, 0.5, 0.2739]], "relaxed_in": "r²SCAN+rVV10", "starting_structure": "a calculated one from the Materials Project"}, "ground_state": {"method": "r²SCAN+rVV10", "program": "our DFT code", "energy_above_hull_meV_per_atom": 14, "magnetic_order": "none"}, "notes_on_the_results": {"notes": ["VASP then ran DD-RSH-CAM on three of the defect's structures and on the perfect cell, with the atoms held. Those are the states that were stable in r²SCAN or might become so, and the hybrid hasn't tested any other charge. The valence-band top is the perfect cell's highest level, moved by r²SCAN's step from its k-point to the true top, and the gap of 2.4 eV is DD-RSH-CAM's by our DFT code. DD-RSH-CAM's share of exact exchange falls from 100% at short range to 15% at long range, which is the inverse of the crystal's electronic permittivity, and is half way between at 0.4 Å.", "Its levels in DD-RSH-CAM aren't settled, since at a charge of 0 a carrier has a wide orbital, which in so small a cell gains up to 0.3 eV too much by exchange with itself.", "Counting from the valence-band top, the study from r²SCAN+rVV10's energies, in HSE06's gap of 1.8 eV, has (0/−1) shallow, about 0.083 eV from the valence-band top by a hydrogen-like model.", "These further numbers aren't settled. By DD-RSH-CAM's own states, at +1, 0 and −1, (+1/0) lies 0.16 eV above the valence-band top, and (0/−1) lies 0.24 eV above the valence-band top. The energy of so spread a hole depends on the cell. At its one k-point, the perfect crystal's highest filled level lies 0.32 eV below the valence-band top, and the hole gains up to 0.26 eV by exchange with itself.", "The remaining notes are on the crystal's structure and ground state.", "Another structure of this formula, one built by analogy in space group I-42d, lies 10 meV per atom below the crystal."]}, "run_times": {"this_property": ["Our DFT code, r²SCAN DFPT permittivity and Born charges with their ground state (4 atoms, 216 k-points, 1,000-point k-mesh for the density and further k-points of its own for the field's response): 58 s on 4 vCPUs (AMD EPYC).", "Our DFT code, RPA@r²SCAN dielectric matrix at one q-point with its ground state (4 atoms, 4 k-points, 907 empty bands, 150 eV screening cutoff): 8 s on 16 vCPUs (AMD EPYC).", "Our DFT code, DD-RSH-CAM single point (4 atoms, 245 k-points): 34 s on 16 vCPUs (AMD EPYC).", "Our DFT code, r²SCAN single point, 2 runs (4 atoms): 8 s (96 k-points) and 8 s (392 k-points) on 4 vCPUs (AMD EPYC).", "Our DFT code, r²SCAN single point with band energies, 3 runs (4 atoms): from 6 s (96 k-points, bands at 3 k-points) to 13 s (245 k-points, bands at 4 k-points) on 4 vCPUs, summing to 28 s.", "Our DFT code, HSE06 single point (4 atoms, 245 k-points): 20 s on 16 vCPUs (AMD EPYC).", "Our DFT code, r²SCAN DFPT Γ-point phonons, permittivity and Born charges with their ground state (4 atoms, 216 k-points, 1,000-point k-mesh for the density and further k-points of its own for the field's response): 3.3 min on 4 vCPUs (Intel Xeon).", "pydefect, finite-size charge corrections, 9 runs: 2 to 3 s each on 4 vCPUs (AMD EPYC), summing to 21 s.", "Its runs, timed or not, include those on the perfect crystal, and the semilocal search for the defect's structures."]}}